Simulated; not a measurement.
{"formula": "PrBi", "space_group": "P4/mmm", "property": "electric field gradients and quadrupole couplings", "method": {"name": "r²SCAN+rVV10", "program": "our DFT code", "known_error": "In our tests on 74 crystals, 83 quadrupole couplings of various elements lay typically 10% from the measured ones, and within 25% four times in five, though small ones can be far off."}, "notes": ["The gradients are for atoms at rest. Vzz is the tensor's principal value of largest size. A coupling is the size of eQVzz/h, for the isotope's tabulated quadrupole moment Q (Stone, IAEA, INDC(NDS)-0833, 2021, and for Bi arXiv:2503.19488). The gradients are calculated with harder PAW data than usual, which can change the gradients at elements other than Bi by about a tenth.", "Spin–orbit coupling is left out, which can move the gradients at and beside Bi. In our tests it moved some heavy elements' by next to nothing, and Bi's in Bi₂Se₃ by over half.", "In our tests on five metals of lanthanides with 4f in the core, each relaxed in both codes, our DFT code's and VASP's gradients at atoms other than the lanthanide and Pt differed by up to a quarter, and small ones and their asymmetries by more.", "Any hyperfine field from the 4f moments of Pr is left out.", "The remaining notes are on the crystal's structure and ground state.", "Pr is calculated as trivalent, with its 4f electrons held in the core, so their moment and levels are left out. Its PAW file is pslibrary's, regenerated with an added f projector that was set by agreement with VASP.", "The ground state's values with spin–orbit coupling are our DFT code's without it, plus the changes that VASP finds in r²SCAN, since our DFT code can't add it with our PAW files that hold 4f electrons in the core."], "structure": {"cell": {"a": 4.23, "c": 3.459}, "sites": [["Pr", "1a", 0, 0, 0], ["Bi", "1d", 0.5, 0.5, 0.5]], "relaxed_in": "r²SCAN+rVV10", "starting_structure": "a calculated one from the Open Quantum Materials Database"}, "values": {"sites": {"Pr": {"Vzz_1e21_V_per_m2": null}, "Bi": {"Vzz_1e21_V_per_m2": 60.5, "asymmetry": 0.0, "Vzz_axis": "along c (towards a neighbouring Bi)", "isotope": "209Bi", "quadrupole_coupling_size_MHz": 617, "highest_NQR_line_MHz": 103}}}, "ground_state": {"method": "r²SCAN+rVV10", "program": "our DFT code", "energy_above_hull_meV_per_atom": 258, "magnetic_order_without_4f_moments": "none"}, "notes_on_the_results": {"notes": ["In 10²¹ V/m², Vzz comes out as +4.17 (asymmetry 0.00) at Pr. That isn't given as a value, since the 4f electrons are frozen as a round shell, which leaves out their own gradient.", "By Löwdin's projections, Bi's p orbital along the axis of Vzz holds 1.06 electrons, and the two across it 1.30 each on average. These counts move charge from anions to cations, so they compare only between sites with like neighbours, and to about 0.03 electron. In our tests such counts followed large changes of a gradient, but not always those of about 10%.", "The remaining notes are on the crystal's structure and ground state.", "The crystal lies 258 meV per atom above another structure of this formula, a measured one (COD 9008699) in space group Fm-3m."]}, "run_times": {"this_property": ["Our DFT code, r²SCAN+rVV10 single point with electric field gradients (2 atoms, 15,884 k-points, 800 eV cutoff): 19 s on 16 vCPUs (AMD EPYC).", "Our DFT code, r²SCAN+rVV10 single point with electric field gradients (2 atoms, 6,272 k-points, 800 eV cutoff): 27 s on 4 vCPUs (AMD EPYC).", "Our DFT code, r²SCAN+rVV10 single point (2 atoms, 3,380 k-points): 13 s on 4 vCPUs (AMD EPYC).", "Together these used 7.7 vCPU-minutes."]}}